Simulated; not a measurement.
{"material": "amorphous Sn₅₃Zn₄₇ oxide", "nominal_atomic_percent": {"O": 60.47, "Sn": 20.95, "Zn": 18.58}, "how_its_cells_were_made": "The learned potential PET-MAD-S 1.6 cooled 6 melts of about 100 atoms (starting temperature 3100 to 3800 K) at 68 to 230 K/ps, with its pressure corrected to DFT's, to 45% of their starting temperature, and then to 300 K in a few ps. VASP, in r²SCAN+rVV10 without spin, then relaxed each glass's atoms and volume at 0 K. Springs kept the hot anions from pairing. So fast a quench leaves more disorder than a real glass has, and the composition may really crystallise or unmix.", "cell": "Number 1 of 6. One cell's values scatter about the glass's.", "atoms_in_the_cell": {"O": 61, "Sn": 21, "Zn": 19}, "structure": {"method": "A learned potential's quench, last relaxed in r²SCAN+rVV10 by our DFT code.", "cubic_cell_side_angstrom": 10.8, "positions_angstrom": {"O": [[5.44, 8.53, 4.61], [7.35, 0.05, 8.16], [8.87, 7.69, 3.73], [0.9, 8.0, 4.47], [0.07, 3.56, 6.06], [3.18, 8.55, 2.52], [4.1, 4.22, 7.53], [5.41, 1.45, 5.96], [1.42, 0.94, 9.92], [10.73, 6.9, 1.71], [1.57, 4.06, 3.15], [2.61, 2.14, 6.63], [3.84, 10.36, 0.81], [4.36, 0.65, 8.91], [1.08, 1.65, 4.44], [7.82, 7.12, 0.5], [2.75, 1.68, 1.93], [6.59, 6.28, 3.33], [1.55, 9.64, 7.36], [3.1, 10.47, 4.77], [8.9, 2.27, 4.12], [7.54, 3.95, 0.57], [9.78, 9.07, 7.84], [4.9, 0.55, 3.15], [9.67, 10.26, 10.26], [1.96, 5.28, 5.75], [5.89, 6.17, 6.16], [3.98, 3.41, 4.37], [2.27, 5.7, 0.14], [0.92, 10.25, 2.3], [7.09, 8.12, 9.03], [9.92, 10.34, 5.31], [8.43, 1.6, 6.57], [4.71, 7.12, 0.94], [6.31, 2.98, 8.78], [1.23, 4.02, 8.65], [7.78, 0.94, 1.78], [5.07, 9.6, 6.97], [10.16, 2.24, 1.5], [6.66, 3.92, 5.82], [10.15, 6.67, 6.69], [3.16, 7.74, 6.32], [4.75, 4.25, 1.55], [6.6, 10.08, 10.58], [6.42, 9.1, 2.29], [7.19, 10.69, 4.86], [0.07, 0.96, 7.52], [5.19, 5.37, 9.59], [9.22, 9.49, 1.94], [1.55, 8.64, 9.9], [3.63, 3.13, 10.1], [6.5, 2.89, 3.26], [3.88, 6.15, 3.57], [5.24, 1.81, 0.76], [4.29, 8.43, 9.31], [9.35, 2.84, 9.36], [7.79, 5.43, 8.27], [9.94, 6.27, 9.46], [1.95, 6.38, 8.37], [7.83, 8.24, 6.44], [9.19, 4.74, 2.63]], "Sn": [[0.57, 5.22, 7.19], [10.22, 1.68, 5.62], [5.68, 3.63, 10.63], [2.69, 8.21, 8.15], [5.73, 9.87, 8.82], [7.1, 2.15, 5.1], [2.08, 3.39, 5.12], [8.7, 7.24, 8.08], [5.1, 10.46, 5.14], [8.35, 2.87, 2.18], [3.3, 1.2, 10.54], [0.34, 10.22, 8.96], [8.36, 10.18, 6.6], [2.83, 10.5, 2.76], [4.54, 2.61, 2.66], [6.02, 0.06, 1.44], [10.73, 8.58, 2.88], [3.02, 4.83, 9.21], [8.3, 6.45, 2.24], [6.07, 4.71, 7.59], [5.04, 7.68, 2.83]], "Zn": [[4.34, 2.16, 7.51], [9.8, 0.41, 1.12], [0.33, 2.37, 8.89], [0.92, 2.3, 2.51], [3.37, 5.58, 1.7], [0.69, 6.81, 10.48], [0.09, 8.6, 6.11], [6.05, 7.01, 10.32], [5.04, 7.77, 6.4], [5.3, 4.96, 4.59], [0.3, 5.24, 2.61], [8.27, 8.99, 10.77], [2.49, 6.88, 4.74], [7.32, 7.14, 5.0], [7.98, 9.68, 3.4], [2.04, 0.39, 6.25], [8.85, 4.61, 9.79], [7.97, 1.87, 8.56], [3.33, 8.46, 0.37]]}}, "density": {"method": "The volume that VASP's r²SCAN+rVV10 gave after the learned potential's quench.", "known_error": "It was 4% from the measured density (root mean square) in 45 oxide glasses and dense films.", "g_per_cm3": 6.21}, "thermal_conductivity": {"method": "Calculated by the harmonic theory of Allen and Feldman, in r²SCAN+rVV10 without spin, by our plane-wave PAW DFT code. That relaxed the cell's atoms again at its volume, to 0.003 eV/Å, and found its force constants by perturbation theory, at 500 eV and Γ. They were interpolated to 4×4×4 wavevectors, with the long-ranged forces of the Born charges. A mode's diffusivity sums its couplings to the others by the heat flux, and we gave that sum's delta function a Gaussian's standard deviation of 0.98 meV, which is four spacings of the lower half of the modes. The modes have Bose–Einstein statistics, and the structure is frozen at every temperature. Anharmonicity, the long free paths of sound waves, any electrons' heat and a film's interfaces are left out.", "known_error": "It usually reads low, and it failed its check on films. For about 55 bulk oxide glasses at room temperature, it gave a median 0.8 of the measured value, and 0.65 to 1.1 for eight in ten. About a quarter of those were measured as diffusivities, which we multiplied by our own heat capacities. For 19 oxide and nitride films the median was 0.8 too, but that range was 0.5 to 1.6, and it predicted the changes between one laboratory's films no better than assuming none. In–Zn and In–Ga–Zn oxides read 0.45 to 0.75, and no oxide of Hf or Zr could be checked. Other temperatures are nearly unchecked, and the cold values can be much lower still, as Si₃N₄'s was at 100 K.", "at_300_k_w_per_m_k": 0.779, "along_x_y_and_z_at_300_k_w_per_m_k": [0.776, 0.803, 0.759], "by_temperature_w_per_m_k": {"100 K": 0.444, "150 K": 0.582, "200 K": 0.673, "250 K": 0.736, "300 K": 0.779, "400 K": 0.832, "500 K": 0.861, "600 K": 0.878}}, "dielectric_response": {"method": "Perturbation theory in r²SCAN+rVV10 by our DFT code, on a shifted 2×2×2 mesh, with the ions' part from the harmonic modes at Γ. One soft mode can dominate that part in a cell.", "known_error": "These weren't themselves checked against measurements. In 356 oxide cells both constants were a median 2% above those of a method in VASP, whose static constant erred by about 25% against measured oxides. That one was 1.6 to 1.8 times too high for five of nine films with much La or Zr, and only 0.4 to 0.6 of the four highest measured constants, those of Nb₂O₅, SrTa₂O₆, LaLuO₃ and a bismuth borate.", "electronic_dielectric_constant": 4.24, "static_dielectric_constant": 14.6, "mean_born_charges_e": {"O": -2.06, "Sn": 3.99, "Zn": 2.21}}, "notes_on_the_results": {"remarks": ["1 of the 6 melts showed Bragg peaks at first, and ended amorphous only when cooled again, faster."]}, "run_times": ["r²SCAN+rVV10 relaxation, perturbation theory with a field and Allen–Feldman sums in our DFT code (101 atoms): 767 s on 16 vCPUs (AMD EPYC)."]}